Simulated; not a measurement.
{"material": "amorphous Sn₇Se₉₃", "family": "selector and phase-change alloys", "design": {"base": "Se", "second": "Sn", "second_percent": 7, "third": null, "third_percent": 0, "fourth": null, "fourth_percent": 0}, "nominal_atomic_percent": {"Se": 93.0, "Sn": 7.0}, "method": "One cell of this glass, which learned potentials quenched from the melt and DFT then relaxed. One cell's values scatter about the glass's. The melts were cooled under a load, which was chosen to bring six trial glasses near their measured densities. So fast a quench leaves more disorder than a real glass has, and the composition may really crystallise or unmix. VASP then calculated the cells in r²SCAN+rVV10 at one k-point, without spin. A cell counts as relaxed if no force is over 0.15 eV/Å. A learned potential proposes how the ions follow a strain or a field, and directions in which it slides are pinned. That can leave one cell's modulus a fifth too high. The moduli are Voigt's averages, an upper bound. Neighbours are counted within 0.4 Å of the sum of their covalent radii but not across four-membered rings, and their means are over the atoms. The mean bond length averages each kind of bond's median. The formation energy is from the elements' crystals and molecules, whose runs had their own cutoff and k-meshes, with no correction. The electrons' responses are plain r²SCAN's. The spectrum is of independent electrons on a finer mesh, with the empty bands raised by HSE06's shift. Tauc's line is fitted where α is 100,000 to 400,000 per cm. The index is at 1550 nm, from that spectrum alone. The index leaves out the defects' absorption, below the Tauc gap or under 0.25 eV in r²SCAN. A nearly gapless cell's index can be a fifth from the others'.", "check_against_measurements": {"summary": "Against measurements on chalcogenide films and glasses, this method's mean error, and its root-mean-square error in a change, were: density 3% low and 4% (32 cases, and 1 with no value); Young's modulus 14% low and 20% (32 cases); index 7% high and 11% (18 cases); dielectric constant κ 4% high and 24% (8 cases, and 2 with no value); Tauc gap 22% low and 29% (27 cases). Over amorphous materials of all sorts, they were 1% high and 2% for 50 bond lengths, and 1% high and 13% for 53 coordination numbers. Between like materials the Tauc gap did no better than predicting no change. There were too few cases to judge dielectric constant κ. No formation energy or thermal conductivity was compared.", "properties": {"density": {"bar": "met", "least_change_taken_as_resolved": "10%"}, "Young's modulus": {"bar": "missed, with an error in a change of 20%, against a bar of 13% and 44% for predicting no change", "least_change_taken_as_resolved": "22%"}, "refractive index": {"bar": "missed, with an error in a change of 11%, against a bar of 3.5% and 22% for predicting no change", "least_change_taken_as_resolved": "13%"}, "mean bond length": {"bar": "missed, with an error in a change of 2.7% among films, against a bar of 2% and 22% for predicting no change", "least_change_taken_as_resolved": "4%"}, "mean coordination number": {"bar": "missed, with an error in a change of 13% (15% among films), against a bar of 10% and 69% for predicting no change", "least_change_taken_as_resolved": "17%"}}, "failed": {"Tauc gap, between like materials": "an error in a change of 29%, against a bar of 9% and 24% for predicting no change"}}, "atoms_in_the_cell": {"Se": 93, "Sn": 7}, "density_g_per_cm3": 4.311, "youngs_modulus_gpa": 10.806, "mean_coordination": 2.14, "mean_bond_length_angstrom": 2.415, "formation_energy_ev_per_atom": 0.013, "static_dielectric_constant": 8.298, "refractive_index": 2.62, "tauc_gap_ev": 1.429, "bulk_modulus_gpa": 9.734, "shear_modulus_gpa": 4.109, "electronic_dielectric_constant": 6.775, "hse06_gap_between_levels_at_gamma_ev": 1.911, "failures": [], "structure_from_the_learned_potential": {"cubic_cell_side_angstrom": 14.647, "positions_angstrom": {"Se": [[10.017, 2.677, 6.814], [6.759, 3.704, 8.158], [10.381, 2.68, 9.1], [11.365, 3.604, 1.896], [4.498, 10.13, 4.175], [0.736, 9.635, 3.475], [9.56, 1.607, 12.773], [7.419, 5.358, 4.721], [9.913, 0.469, 3.008], [4.301, 14.247, 4.616], [8.64, 1.039, 0.208], [1.2, 3.851, 12.348], [1.556, 1.805, 8.382], [13.292, 2.422, 2.445], [8.422, 8.955, 3.725], [3.168, 11.661, 7.221], [1.726, 2.752, 5.111], [9.592, 14.289, 5.196], [5.472, 11.334, 6.975], [12.772, 8.541, 6.808], [5.97, 7.488, 7.519], [6.622, 3.149, 4.712], [12.094, 11.99, 5.78], [4.469, 3.928, 7.845], [3.513, 12.298, 11.8], [6.87, 14.359, 8.788], [5.548, 11.42, 12.563], [5.745, 6.921, 5.221], [0.212, 6.467, 4.264], [1.547, 0.841, 10.487], [9.077, 6.688, 11.883], [12.983, 13.83, 6.937], [1.206, 1.214, 14.087], [2.045, 9.082, 1.59], [6.914, 3.773, 10.505], [7.852, 12.783, 4.638], [13.215, 0.709, 5.179], [14.158, 8.641, 10.704], [13.141, 14.275, 12.175], [13.733, 6.362, 10.387], [9.292, 11.433, 8.91], [0.363, 13.942, 0.443], [11.708, 6.167, 9.28], [4.974, 1.334, 13.61], [5.328, 7.217, 1.462], [12.101, 14.46, 10.09], [6.91, 6.022, 11.126], [7.261, 10.993, 0.725], [2.312, 5.563, 11.248], [8.681, 5.463, 0.996], [3.53, 6.52, 13.084], [11.113, 12.109, 2.174], [6.368, 14.205, 3.509], [8.932, 8.818, 10.82], [3.759, 1.651, 7.576], [11.615, 11.165, 9.439], [1.13, 13.217, 9.799], [11.799, 1.957, 13.329], [1.261, 8.462, 7.847], [12.638, 5.166, 7.298], [2.509, 6.463, 4.945], [0.814, 0.678, 4.453], [0.773, 9.952, 14.491], [14.079, 4.688, 13.742], [3.344, 8.745, 12.587], [9.882, 12.117, 13.173], [12.869, 8.899, 12.677], [5.522, 2.993, 2.661], [11.77, 6.696, 3.418], [2.649, 10.048, 8.863], [2.367, 6.433, 7.274], [2.086, 4.392, 1.33], [9.686, 2.832, 3.385], [11.141, 8.208, 5.176], [12.511, 8.011, 1.626], [11.658, 12.756, 14.535], [0.86, 11.987, 3.401], [5.483, 9.268, 11.626], [8.267, 7.834, 7.612], [13.886, 10.477, 6.072], [6.241, 12.075, 9.036], [2.659, 2.14, 1.102], [10.625, 4.95, 6.219], [10.593, 8.359, 0.306], [5.701, 3.566, 13.582], [12.63, 2.002, 9.367], [6.525, 0.226, 12.273], [12.122, 4.262, 12.617], [8.834, 10.069, 7.034], [4.174, 12.632, 0.835], [5.348, 0.678, 10.217], [7.072, 6.802, 14.587], [14.604, 12.338, 11.607]], "Sn": [[6.233, 9.41, 2.454], [10.904, 10.206, 11.714], [7.391, 3.231, 0.883], [2.044, 12.203, 14.032], [0.461, 4.089, 3.31], [9.468, 10.198, 1.729], [3.41, 12.263, 3.215]]}}, "structure_relaxed_by_dft": {"cubic_cell_side_angstrom": 14.657, "positions_angstrom": {"Se": [[10.52, 3.165, 6.954], [7.24, 3.998, 8.039], [10.927, 3.027, 9.24], [11.636, 3.557, 1.808], [4.328, 10.054, 4.235], [0.585, 9.507, 3.37], [9.383, 2.13, 12.793], [7.463, 5.467, 4.726], [9.94, 0.773, 3.229], [4.125, 14.249, 4.607], [8.953, 1.253, 0.311], [0.666, 3.607, 12.549], [2.007, 2.186, 8.548], [13.473, 2.282, 2.455], [8.261, 9.096, 3.66], [3.052, 11.951, 7.026], [1.779, 2.67, 5.242], [9.295, 0.002, 5.382], [5.341, 11.352, 7.006], [12.481, 8.504, 6.674], [5.942, 7.506, 7.543], [6.716, 3.225, 4.727], [11.826, 12.039, 5.693], [4.924, 4.21, 8.113], [3.239, 12.336, 12.0], [6.969, 14.159, 8.956], [5.042, 10.892, 12.536], [5.734, 6.94, 5.225], [0.278, 6.346, 4.158], [1.984, 1.186, 10.666], [8.967, 6.854, 12.164], [12.693, 13.818, 6.969], [0.923, 1.1, 14.07], [1.952, 8.963, 1.513], [7.87, 3.688, 10.296], [7.821, 12.984, 4.615], [13.223, 0.637, 5.216], [14.071, 9.115, 10.517], [12.877, 14.092, 12.125], [0.268, 6.916, 10.53], [9.093, 11.388, 8.861], [0.185, 13.8, 0.494], [13.288, 5.409, 9.805], [5.098, 0.912, 13.819], [5.163, 7.181, 1.598], [11.86, 14.385, 10.066], [7.145, 5.545, 11.51], [7.055, 10.934, 0.599], [2.462, 4.586, 11.263], [8.536, 5.459, 1.065], [3.725, 5.747, 12.868], [10.857, 12.163, 2.083], [6.162, 14.09, 3.411], [8.482, 8.926, 11.053], [4.199, 1.947, 7.739], [11.404, 11.021, 9.323], [0.899, 13.912, 9.664], [11.578, 2.866, 12.592], [1.137, 8.649, 7.286], [13.836, 4.674, 7.574], [2.592, 6.344, 4.83], [0.882, 0.537, 4.736], [0.69, 9.886, 14.428], [14.078, 5.005, 13.976], [2.962, 7.944, 12.626], [9.73, 12.077, 13.11], [12.737, 8.963, 12.497], [5.525, 3.06, 2.723], [11.812, 6.788, 3.247], [2.172, 10.346, 8.503], [2.424, 6.648, 7.154], [2.199, 4.161, 1.318], [9.962, 3.18, 3.446], [10.905, 8.127, 4.983], [12.439, 8.299, 1.559], [11.581, 12.607, 14.469], [0.646, 11.869, 3.29], [4.603, 9.001, 11.259], [8.247, 7.807, 7.622], [13.557, 10.44, 5.863], [6.019, 11.971, 9.134], [2.53, 1.867, 1.041], [11.873, 5.1, 6.437], [10.501, 8.388, 0.216], [5.646, 3.202, 13.585], [12.894, 1.695, 9.269], [6.662, 14.581, 12.409], [11.999, 5.239, 12.89], [8.67, 10.027, 6.971], [4.06, 12.546, 0.99], [5.566, 0.637, 10.378], [6.924, 6.839, 0.045], [0.036, 12.666, 11.38]], "Sn": [[6.038, 9.448, 2.426], [10.668, 10.153, 11.612], [7.33, 3.193, 0.88], [1.962, 12.134, 14.259], [0.606, 3.93, 3.334], [9.292, 10.216, 1.594], [3.208, 12.181, 3.359]]}}, "run_times": ["melt and quench on a learned NEP in LAMMPS, and an anneal on PET-MAD-S 1.6, 6 runs (100 atoms): 1,297 to 1,346 s each on 4 vCPUs (AMD EPYC).", "r²SCAN+rVV10 relaxation in VASP, 6 runs (100 atoms): 724 to 2,527 s each on 16 vCPUs (AMD EPYC, Intel Xeon).", "r²SCAN response to a field in VASP, 2 runs (100 atoms): 2,665 to 3,244 s each on 16 vCPUs (AMD EPYC).", "r²SCAN+rVV10 force constants in VASP, 2 runs (100 atoms): 644 to 699 s each on 16 vCPUs (AMD EPYC).", "r²SCAN+rVV10 elastic constants in VASP, 5 runs (100 atoms): 924 to 2,716 s each on 16 vCPUs (AMD EPYC, Intel Xeon).", "HSE06 levels in VASP, 4 runs (100 atoms): 194 to 273 s each on 16 vCPUs (AMD EPYC, Intel Xeon).", "r²SCAN optical spectrum in VASP, 4 runs (100 atoms): 635 to 715 s each on 16 vCPUs (AMD EPYC).", "r²SCAN response to a field in VASP, with no result, 2 runs: 69 to 7,841 s each on 16 vCPUs (AMD EPYC, Intel Xeon).", "r²SCAN+rVV10 elastic constants in VASP, with no result: 1,234 s on 16 vCPUs (AMD EPYC)."]}